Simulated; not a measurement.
{"formula": "LiNb3O8", "space_group": "Cmcm", "property": "point defect", "of": {"defect": "Li vacancy"}, "method": {"name": "r²SCAN supercell at one k-point, searched from several starting structures in PBEsol, corrected for its size, and set against HSE06's band edges", "program": "VASP 6.6.1, with our DFT code for the band edges and the permittivity, and pydefect 0.10.1 for the correction"}, "notes": ["Charges from +3 to −1 were calculated, in a supercell of 72 atoms whose images lie 9.6 Å apart. There, at one mean-value k-point, away from Γ, VASP relaxed 19 defect structures with PBEsol, and then, with r²SCAN, the best at each charge that the defect held. A relaxation stops, often at its first step in the second functional, once it is predicted to gain under 4 meV more in the first or 8 meV in the second, and that gain is counted. One that runs out of steps may have up to 50 meV left. The size correction (after Kumagai and Oba) uses a static permittivity of 7 to 22 by axis.", "The remaining notes are on the crystal's structure and ground state.", "In a wide-gap oxide of Ti, V, Nb, Ta, Mo or W, the gap in r²SCAN is typically 0 to 15% below the measured edge of absorption, by our tests."], "caution": "Some of these results are doubtful; see the notes after them.", "values": {"host_band_gap_eV": 4.15, "stable_charges": null, "transition_levels": [{"charges": "+3/+2", "above_valence_band_eV": null, "below_conduction_band_eV": null}, {"charges": "+2/+1", "above_valence_band_eV": null, "below_conduction_band_eV": null}, {"charges": "+1/-1", "above_valence_band_eV": null, "below_conduction_band_eV": null}], "formation_energy_with_fermi_level_at_valence_band_top_eV": {"+3": null, "+2": 0.58, "+1": null, "0": 2.72, "-1": 3.63}, "formation_energy_with_fermi_level_in_mid_gap_eV": 1.56, "growth_for_these_energies": {"favours_the_defect": "most", "chemical_potentials_from_elements_at_0_K_eV": {"Li": -3.32}, "in_equilibrium_with": ["the phases into which the crystal would decompose, in its place", "O₂ gas at 1000 K and 1 bar", "solid Nb₂O₅ from the Materials Project", "solid LiNbO₃ from the Materials Project"]}, "opposite_growth": {"chemical_potentials_from_elements_at_0_K_eV": {"Li": -2.27}, "in_equilibrium_with": ["the phases into which the crystal would decompose, in its place", "solid Nb₂O₅ from the Materials Project", "solid LiNbO₃ from the Materials Project", "solid Nb₁₂O₂₉ from the Materials Project"], "adds_to_formation_energy_eV": 1.05}, "unpaired_electrons": {"+3": 0, "+2": 1, "+1": 0, "-1": 0}}, "structure": {"cell": {"a": 3.804, "b": 20.675, "c": 8.832}, "sites": [["Li", "4c", 0, 0.0139, 0.25], ["Nb", "4c", 0, 0.2596, 0.25], ["Nb", "8f", 0, 0.1274, 0.5562], ["O", "4c", 0, 0.788, 0.25], ["O", "4c", 0, 0.9208, 0.25], ["O", "8f", 0, 0.0645, 0.0746], ["O", "8f", 0, 0.2039, 0.0919], ["O", "8f", 0, 0.3469, 0.0909]], "relaxed_in": "r²SCAN", "starting_structure": "a guess, made by putting other elements into another crystal's structure, and relaxing or resizing it with learned potentials"}, "ground_state": {"method": "r²SCAN", "program": "our DFT code", "energy_above_hull_meV_per_atom": 36, "magnetic_order": "none"}, "notes_on_the_results": {"notes": ["Aligned by the mean electrostatic potential, HSE06's valence-band top lies 0.70 eV below r²SCAN's, and its conduction-band bottom 0.36 eV above r²SCAN's, whose gap is 3.09 eV with the supercell's settings. Unless it is said below, a deep level stays put while those edges move, so its depth changes by that edge's shift.", "At a charge of −1, its 3 nearest O (at first 1.87 to 1.92 Å away) move by under 0.05 Å on average. At a charge of +2, with one unpaired electron and 76% of the atoms' spin on two O, one O atom nearby moves 1.0 Å, and then has 1 O at 1.33 Å, while one other O atom moves 1.0 Å. At a charge of +3, one O atom nearby moves 2.0 Å, and then has 2 O at 1.45 to 1.49 Å.", "These energies put the crystal 22 meV per atom above its competing phases of other formulas, which is within the functional's error, so it is taken as level with them, which narrows the chemical potentials' range or fixes them.", "The following capture's numbers are only for information, and aren't settled, since its level may in truth be shallow. At a charge of 0 the defect can capture an electron from the conduction-band bottom, which frees 3.23 eV. The atoms then move, by 1.7 amu^½ Å in mass-weighted distance, and give 1.19 eV to phonons, so the emission peaks at 2.04 eV. Of that relaxation, 0.37 eV is the correction for the cell's size, mostly for the ions' polarisation beyond it. The motion and its forces are only those within the cell. By the forces that set off that motion, the phonons' mean energy is 90 meV, and so the Huang–Rhys factor is 13. That makes the band 0.77 eV wide at half its height in the cold, and 0.79 eV at 300 K. The two states' parabolas cross 0.88 eV up, which is the classical barrier to capture without light. Any error in HSE06's gap passes into these energies. This capture is at the level (0/−1), 0.92 eV above the valence-band top and 3.23 eV below the conduction-band bottom. That isn't among the levels above, since the state at a charge of 0 misses being stable by 0.10 eV where it comes nearest. In that state, with one unpaired electron and 56% of the atoms' spin on one O, its 3 nearest O (at first 1.87 to 1.92 Å away) move about 0.05 Å inwards.", "Where this defect's charge is +3, an atom has left its site, or a carrier lies some way off, so the defect has no clear centre. The size correction's point charge is then put at whichever of several places, among the defect's parts, makes the correction largest. One point charge describes so extended a defect only roughly, so that energy and its levels are less sure.", "The closed shell at a charge of +1 came out unstable beside a stable open one, from whose structure it wasn't started. So a lower form or spin of it may have been missed, and its energy and levels aren't settled.", "These numbers aren't settled, and are only for information. The charges that came out stable are +3, +2 and −1. With the Fermi level at the valence-band top, the formation energy came out at 1.76 eV at a charge of +1. Counted from the valence-band top, the runs put the level (+2/−1) at 1.02 eV.", "O₂ is taken as no richer than at 1000 K and 1 bar, and all else is at 0 K. With the Fermi level near enough to the valence-band top, or less than 0.52 eV below the conduction-band bottom, its energy may be below zero, and if so it would form until it had pushed the Fermi level back.", "By this method, the last hole at a charge of +3 is bound hardly more deeply, if at all, than one that traps itself in the perfect crystal, which gains 0.77 eV with its self-interaction avoided. So it may belong or pass to the host, and that charge may not be stable. Its structure at a charge of +1 isn't described here, and may differ by bonds that are broken or made. Only the nearest neighbours are listed, so longer bonds may be left out. In such a compound of Nb, HSE06's gap may be too wide as well as too narrow, and the levels' depths err with it. The edges' error also passes into the formation energies of charged states, and of those with a shallow or localised carrier.", "At one or more charges, the potentials at the distant atoms, on which the correction for the supercell's size is aligned, disagree among themselves. So that correction is unusually uncertain there, and the values that it's likeliest to spoil aren't given.", "The remaining notes are on the crystal's structure and ground state.", "The crystal lies 36 meV per atom above another structure of this formula, a measured one (COD 9015591) in space group P2_1/c."], "on_the_method": {"known_error": "This sort of defect wasn't checked systematically, but donors' levels deeper than 0.1 eV were 0.4 eV from measured ones on average, and anion vacancies' 0.6 eV; formation energies were 0.5 eV off for Schottky and Frenkel pairs, nearly all in halides, and a like calculation of neutral oxygen vacancies was 0.8 eV off."}}, "run_times": {"this_property": ["Our DFT code, r²SCAN single point (24 atoms, 36 k-points): 11 s on 4 vCPUs (AMD EPYC).", "Our DFT code, HSE06 single point with band energies (24 atoms, 36 k-points, bands at 1 k-point): 84 s on 16 vCPUs (AMD EPYC).", "Our DFT code, r²SCAN single point with band energies (24 atoms, 80 k-points, bands at 4 k-points): 22 s on 4 vCPUs (AMD EPYC).", "Our DFT code, r²SCAN DFPT Γ-point phonons, permittivity and Born charges with their ground state (24 atoms, 36 k-points, further k-points of its own for the field's response): 49 s on 16 vCPUs (AMD EPYC).", "pydefect, finite-size charge corrections, 23 runs: 2 to 3 s each on 4 vCPUs, summing to 52 s.", "Its runs, timed or not, include those on the perfect crystal, and any on an element, but not those behind its hull of competing phases."]}}